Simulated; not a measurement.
{"fragment": "Al(CH3)3Br", "formula": "AlC3H9Br", "face": "Mo(110)", "about": "Part of a network of reactions for the thermal atomic layer deposition of Mo on itself. The slab was cut from the crystal at rev-vdW-DF2's lattice (a = 3.149 Å), and is 6.7 Å thick, with its lowest 50% of atoms held. In rev-vdW-DF2's tests of this slab with Cl, CO and an adatom, a finer k-mesh than the energies' moved an energy of adsorption by up to 0.03 eV (1.5%), a wider cell (where the site was the same) by 0.02 eV (0.8%), and more held layers by 0.02 eV (0.9%), where the percentages are of those energies' mean size. ", "method": "Plane-wave PAW DFT. rev-vdW-DF2 made the structures and vibrations, from starts that learned potentials proposed, and r²SCAN+rVV10, optB88-vdW and RPBE are single points on those structures. optB88-vdW is close kin to rev-vdW-DF2, so their agreement shows little, and RPBE has no dispersion, so it binds large fragments too weakly. A star marks what is adsorbed. Each fragment is alone in its cell on a clean face, where a film that grows is crowded and rough. Energies are electronic, with no zero-point energy unless they say so. The slab is Mo64, with its lowest 32 atoms held, in a cell of 1.12 nm² by 25 Å, with a dipole correction. Its k-mesh is 2×2 shifted for structures and 3×3 for energies, which are extrapolated from a Gaussian smearing of 0.2 eV. Each energy had a search for lower electronic states. rev-vdW-DF2's also tested for a magnet, and the other methods have spin only where it found one. Free molecules and solids were relaxed in rev-vdW-DF2 too, in cells and meshes of their own, and each method has one cutoff for them and the slab. Atoms count as bonded within 1.22 times the sum of their covalent radii plus 0.1 Å, and hollows of different stacking aren't told apart. Wavenumbers are with the slab held still, so by the reduced mass the stretch of a bond to one of its atoms is too low, by up to about half where that atom is much the lighter.", "search": "The learned potential PET-MAD relaxed 112 starts, which were made by docking it at random sites. It then tried 96 changes to the lowest. Another learned potential relaxed 144 more starts. DFT relaxed 6 of the proposed structures.", "known_errors": ["Against 9 binding energies of H, O and small molecules on Ru, Rh and Ir, derived from measurements, the mean absolute error was 0.33 eV (29% of the mean size) in rev-vdW-DF2, 0.49 (43%) in r²SCAN+rVV10, 0.33 (29%) in optB88-vdW and 0.29 (25%) in RPBE. In rev-vdW-DF2, all of them were too strong. RPBE's error is mostly that of NH₃ and two alkanes, which it binds too weakly or not at all. In rev-vdW-DF2, 7 differences between them of over 0.2 eV (0.61 on average) were 25% off, and 100% had the right sign. So rev-vdW-DF2 missed our pass mark (0.2 eV and 25%, with differences under 50% off and 85% right in sign). Trends between faces are barely tested. No measured case had a halogen, a precursor or a large ligand, or was on Mo or a compound.", "In all 26 whole reactions that were checked against tabulated enthalpies (of metal halides, carbonyls and RuO₄), all four methods put the way from the gaseous precursor to the film too far uphill, by a mean 1.6 to 1.9 eV a molecule (47% to 57% of the mean size). Their spread doesn't show this error, and how it's shared among the steps is unknown.", "A random 75 early fragments were searched again, about three times as hard and from another seed. In rev-vdW-DF2 that found a state over 0.1 eV lower (3% of a mean formation energy) in 6 of them, by at most 0.8 eV. The larger ones among them had had about 50 to 65 starts on PET-MAD, where later ones have 112."], "first_starts_that_became_something_else_on_PET-MAD": {"Al(CH3)3* + Br*": 40, "Al(CH3)2* + CH3* + Br*": 23, "Al(CH3)2Br* + CH3*": 20, "Al(CH3)* + 2 CH3* + Br*": 8, "others": 3}, "formation_energy_eV": {"reaction": "Al(solid) + HBr(g) + 3 CH4(g) → Al(CH3)3Br* + 2 H2(g)", "rev-vdW-DF2": -0.98, "r²SCAN+rVV10": -1.13, "optB88-vdW": -1.26, "RPBE": 0.43, "range": "1.69 eV, 178% of their mean size (0.28 eV without RPBE)", "signs": "differ, but only by RPBE's"}, "in_rev-vdW-DF2": {"bonded": "Br to 3 Mo; C to 1 Mo", "bonds_to_the_slab_Å": {"Br2–Mo(s)": [2.67, 2.75, 2.81], "C7–Mo(s)": [2.66]}, "own_bonds_Å": {"Al1–Br2": 2.9, "Al1–C3": 1.96, "Al1–C7": 2.0, "Al1–C11": 1.96}, "bader_charge_e": -0.6, "bader_charges_e": {"Al1": 2.25, "Br2": -0.59, "C3": -0.72, "C7": -0.73, "C11": -0.73}, "work_function_eV": {"clean": 4.84, "with_it": 4.5}, "d_band_centre_of_the_bonded_atoms_when_clean_eV": -0.21, "largest_move_of_a_slab_atom_Å": 0.1, "wavenumbers_cm-1": "31 48 57 68 79 83 86 92 106 126 147 159 175 212 241 506 566 576 601 614 660 683 720 794 1012 1182 1185 1345 1365 1389 1397 1402 1408 2675 2764 2911 2926 2974 2990 2997 3004 3010", "poses_and_their_eV_above_it_on_the_structures_mesh": [["Br to 3 Mo; C to 1 Mo", 0.0], ["Br to 3 Mo", 0.04]], "structure_Å": "Al1 0.00 0.00 4.06; Br2 0.29 -2.17 2.17; C3 1.20 -0.79 5.40; H4 2.20 -1.01 4.99; H5 1.34 -0.09 6.24; H6 0.80 -1.72 5.82; C7 0.82 1.26 2.74; H8 1.35 2.13 3.14; H9 -0.03 1.62 2.11; H10 1.56 0.63 2.17; C11 -1.96 0.02 4.20; H12 -2.36 -0.93 4.58; H13 -2.29 0.81 4.90; H14 -2.44 0.23 3.23; Mo(s) -0.02 -3.95 0.01; Mo(s) -1.05 -1.30 0.03; Mo(s) 1.81 -1.40 0.01; Mo(s) 0.87 1.26 0.08"}, "doubts": ["Some of these results are doubtful; see the notes after them."], "notes_on_the_results": {"doubts": ["It has a pose 1.26 eV lower in rev-vdW-DF2 that counts as broken, though its Al–C distance is only 2.76 Å, so its energy depends on where a bond is taken to end.", "In DFT 1 of its 6 starts didn't stay whole, and the lowest of those became Al(CH3)2Br* + CH3*, so this minimum may be a high and short-lived one, whose energy is no guide to how strongly the face binds it."]}, "run_times": ["a search for a fragment's poses with the learned potential PET-MAD (78 atoms): 495 s on 16 vCPUs (AMD EPYC).", "relaxations with a learned potential, and not DFT (78 atoms): 34 s on one shared H100.", "rev-vdW-DF2 relaxation of a slab, 7 runs (64 to 78 atoms): 29 to 593 s each on 16 vCPUs (AMD EPYC, Intel Xeon).", "rev-vdW-DF2 single point on a slab, with a search for lower electronic states, 3 runs (64 to 78 atoms): 20 to 367 s each on 16 vCPUs (AMD EPYC).", "r²SCAN+rVV10 single point on a slab, with a search for lower electronic states, 2 runs (64 to 78 atoms): 166 to 179 s each on 16 vCPUs (AMD EPYC).", "optB88-vdW single point on a slab, with a search for lower electronic states, 2 runs (64 to 78 atoms): 41 to 84 s each on 16 vCPUs (AMD EPYC, Intel Xeon).", "RPBE single point on a slab, with a search for lower electronic states, 2 runs (64 to 78 atoms): 45 to 69 s each on 16 vCPUs (AMD EPYC, Intel Xeon).", "rev-vdW-DF2 force constants of an adsorbate by finite differences in the DFT code, 3 runs (78 atoms): 476 to 835 s each on 16 vCPUs (AMD EPYC, Intel Xeon)."]}